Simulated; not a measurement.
{"formula": "YPdAl4", "space_group": "Cmcm", "property": "optical response and colour of a metal", "method": {"name": "r²SCAN", "program": "dft", "known_error": "In our tests on 21 metals, its reflectance near 633 nm missed the measured one by 4 percentage points in the median, but by 19 to 28 in copper, TiN and AuAl₂, and in an earlier test by 38 in VN."}, "notes": ["The spectrum is that of independent particles, without local fields or spin–orbit coupling. The free electrons' damping isn't calculated, but taken as 0.1 eV. The transitions between bands are smeared by 0.1 eV, and their lifetimes, which would smooth peaks and dips, are left out.", "A reflectance is a flat surface's at normal incidence, and the colour is that of its mirror reflection in daylight. They and ε are means over polarisations. The film is free-standing and has that mean ε, and the sunlight is AM1.5G. The sphere is far smaller than the wavelength, and a value for a range is a mean over photon energy.", "The lowest plasmon is taken as the first energy at which ε₁ rises through zero with an ε₂ under 2, or under 5 if that zero is sharp. The strongest peak of energy loss can lie far higher. Over 8 eV ε₁ often grazes zero, so the plasmon can be many eV wide, and another zero could have counted. Its energy hasn't been tested against measurement."], "structure": {"cell": {"a": 4.164, "b": 15.588, "c": 6.742}, "sites": [["Y", "4c", 0, 0.3824, 0.25], ["Pd", "4c", 0, 0.7266, 0.25], ["Al", "4a", 0, 0, 0], ["Al", "4c", 0, 0.5712, 0.25], ["Al", "8f", 0, 0.1819, 0.053]], "relaxed_in": "r²SCAN", "starting_structure": "a calculated one from the Alexandria database"}, "values": {"unscreened_plasma_energy_of_free_electrons_eV": 4.32, "least_unscreened_plasma_energy_over_polarisations_eV": 2.92, "polarisation_of_plasmon_and_onset": "along a", "lowest_plasmon_eV": 15.39, "interband_onset_eV": null, "reflectance_percent": {"450 nm": 60, "550 nm": 58, "633 nm": 60, "650 nm": 60}, "permittivity_at_633_nm": {"ε1": -2.3, "ε2": 26}, "interband_ε2": {"0.5 eV": 58, "0.75 eV": 39, "1 eV": 34, "1.25 eV": 33, "1.5 eV": 29, "2 eV": 25, "3 eV": 17, "5 eV": 7.0}, "plasmonic_quality_−ε1/ε2_at_633_nm": 0.09, "colour_CIELAB": {"L*": 81, "a*": 1, "b*": -1, "C*": 2}, "sunlight_absorbed_by_an_opaque_piece_percent": 38, "daylight_through_a_10_nm_film_percent": 17, "width_of_hyperbolic_range_eV": 0.0, "absorption_of_a_small_sphere_in_water_um2_per_um3": {"400 to 700 nm": 12, "700 to 1350 nm": 4.5}, "mean_interband_ε2_from_800_to_2500_nm": 37}, "ground_state": {"method": "r²SCAN", "program": "dft", "energy_above_hull_meV_per_atom": 42, "magnetic_order": "none"}, "notes_on_the_results": {"notes": ["The free electrons' plasma energy is 4.32 eV (5.3 along a, 2.9 along b and 4.4 along c). The plasmon is given for light polarised along a, where the crystal conducts best. That polarisation's ε₁ first rises through zero at 1.25 eV, but with an ε₂ of 28 that is too damped to count as a plasmon. The lowest zero that is sharp, or has little loss, is the plasmon at 15.39 eV.", "For light polarised along a, the ε₂ of the transitions between bands is already over 1 at 0.3 eV, the lowest energy that is looked at, so no onset is given. A clear window, in which it stays under 1 just above the plasmon, is looked for only where the plasmon lies under 5 eV.", "At 633 nm, by axis, ε is −4.6 + 24i along a, 2.4 + 27i along b and −4.9 + 26i along c. Depending on the polarisation, it reflects 60% along a, 57% along b and 62% along c, a contrast of 4 points by the unrounded values.", "The absorption of a small sphere of it in water has no strong, clear peak between 0.5 and 5 eV, but rises to 74 μm² per μm³ by 5 eV. The sphere's plasmon needs ε₁ near −3.5 and a small ε₂.", "From 0.44 eV to 2.38 eV, ε₁ is negative for one polarisation and positive for another. But to count as hyperbolic it has to be larger in size than ε₂ in both, and no such range is 0.05 eV wide. Within that stretch it comes nearest at 0.76 eV, where ε is −40 + 34i along a, 20 + 48i along b and −30 + 45i along c."]}, "run_times": {"this_property": ["r²SCAN single point with independent-particle optics (12 atoms, 360 k-points, 180-point k-mesh for the optics, 127 bands, k·p interpolation between the k-points): 1.7 min on 4 vCPUs (AMD EPYC)."]}}